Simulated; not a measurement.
{"formula": "Rb2CaZn3F12", "space_group": "R-3m", "property": "orbital make-up of the electronic states", "method": {"name": "r²SCAN, with Löwdin's projections of the states", "program": "our DFT code", "known_error": "In our tests on 61 crystals, our DFT code and VASP agreed within 0.05 eV on a centre and 1 point on a share nine times in ten, but another choice of orbitals often changes a share by 10 to 60% of itself, and typically moves a centre by 0.1 eV, or by 0.3 for an early metal's d and 0.7 for a metal's p."}, "notes": ["Our DFT code projects the states on free atoms' orbitals, made orthogonal by Löwdin's method, and our own script averages over energy, so counts and shares are approximate.", "A shell's centre is the mean energy of the middle 80% of its filled states, over all its element's atoms, and its marks are the means around their 10% and 90% points. Its count includes its share of the bonds, so a formally empty shell has one too.", "What a shell has below the lowest energy that is counted, as in the 2s bands of N, O and F, is left out, so its count can be short.", "In our tests against measurement (in arXiv:1505.05245 and arXiv:2007.11150), r²SCAN put the d states of Zn and Cd 1.6 to 3.2 eV too high.", "Energies are from the Fermi level, and states are counted down to −12 eV, or −17 for Rb 4p and Zn 3d. A shell may have gaps between its marks, so its centre is a mean and needn't be a level. Weight in a distant band can pull a mark far out, and the centre too.", "Densities of states are of both spins, and are converged to about 5%, except beside narrow peaks and in dips. Those at the Fermi level are averaged over about 0.1 eV, so beside a steep edge they take in its tail.", "The empty d shell of Rb isn't projected on, though those of Ca, Sr and Ba are. So the other atoms' figures take in part of that weight, and can read up to about a fifth higher than they would beside one of those three.", "The rest of the states lies in shells that aren't named, such as most elements' outer s, or in no orbital, as between the atoms. Most metals' empty p shells aren't projected on, so their neighbours' counts and shares take in part of that weight.", "The empty d shell of Ca is projected on for the shares, and not for the counts.", "The d shell of Ca is wide enough to take in part of the neighbours' states, so its weight at the Fermi level can be too high.", "These states are calculated without spin–orbit coupling, which would split Rb 4p.", "The remaining notes are on the crystal's structure and ground state.", "Without a U, r²SCAN can turn an insulating oxide or halide with moments into a metal.", "r²SCAN can give a metal moments that are too large, or that the real one lacks, and can choose the wrong order."], "caution": "The crystal's structure or ground state is in some doubt; see the notes after the results.", "structure": {"cell": {"a": 7.445, "c": 17.279}, "sites": [["Rb", "6c", 0, 0, 0.3851], ["Ca", "3a", 0, 0, 0], ["Zn", "9d", 0.5, 0, 0.5], ["F", "18h", 0.1289, 0.8711, 0.1668], ["F", "18h", 0.1604, 0.8396, 0.9438]], "relaxed_in": "r²SCAN", "starting_structure": "a calculated one from the Alexandria database"}, "values": {"filled_shells": {"Rb 4p": {"electrons_per_atom": 6.0, "centre_eV": -7.79, "lower_mark_eV": -7.9, "upper_mark_eV": -7.7}, "Zn 3d": {"electrons_per_atom": 9.7, "centre_eV": -4.33, "lower_mark_eV": -5.6, "upper_mark_eV": -1.5}, "F 2p": {"electrons_per_atom": 5.7, "centre_eV": -2.26, "lower_mark_eV": -4.9, "upper_mark_eV": -1.0}}, "states_at_the_fermi_level_per_eV_per_atom": 0.26, "mean_states_per_eV_per_atom_in_ranges_from_the_fermi_level": {"−1.5 to 0 eV": 0.77, "−0.3 to 0 eV": 0.21, "0 to 0.3 eV": 0.33, "0 to 1.5 eV": 0.073}, "shares_at_the_fermi_level_percent": {"F 2p": 68, "Zn 3d": 30, "the rest": 1}, "states_at_the_fermi_level_per_eV_per_atom_of_its_element": {"Ca 3d": 0.013, "Zn 3d": 0.47, "F 2p": 0.27}}, "ground_state": {"method": "r²SCAN", "program": "our DFT code", "energy_above_hull_meV_per_atom": 31, "magnetic_order": "ferromagnetic", "kind_of_order_is_decided_in_this_method": false}, "notes_on_the_results": {"notes": ["Within 1.5 eV of the Fermi level the density of states, per eV and atom and averaged over about 0.1 eV, is highest (1.73) at −1.25 eV. It stays above half of that from −2.28 to −0.98 eV, which reaches beyond those 1.5 eV. Within 1.5 eV of the Fermi level it is lowest (0.000) at the upper end of that range.", "The remaining notes are on the crystal's structure and ground state.", "The magnetic order is undecided, since the lowest states are too close to rank with confidence.", "The ground state's Fermi level lies about 0.5 eV below a gap of about 5.7 eV, with 2 holes between them for every 18 atoms."]}, "run_times": {"this_property": ["Our DFT code, r²SCAN single point with density of states, 2 runs (18 atoms, 6×6×6 k-mesh, 11×11×11 k-mesh for the density of states, spin-polarised): 96 s to 2.0 min each on 16 vCPUs (Intel Xeon).", "Of these, the runs added for the analysis of the shells (methods run: r²SCAN) used 33 vCPU-minutes.", "Of these, the runs added for the analysis of the Fermi level (methods run: r²SCAN) used 26 vCPU-minutes.", "A calculation may also rest on runs that weren't added for it."]}}